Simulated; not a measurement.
{"formula": "C14H14N4O4Zn", "space_group": "Cc", "property": "electric field gradients and quadrupole couplings", "method": {"name": "r²SCAN+rVV10", "program": "dft", "known_error": "In our tests on 74 crystals, 83 quadrupole couplings of various elements lay typically 10% from the measured ones, and within 25% four times in five, though small ones can be far off."}, "notes": ["The gradients are for atoms at rest. Vzz is the tensor's principal value of largest size. A coupling is the size of eQVzz/h, for the isotope's tabulated quadrupole moment Q (Stone, IAEA, INDC(NDS)-0833, 2021). A site's number counts its element's sites in the structure's order.", "Our tests had no ²H, and no ¹⁴N in a molecule. Where water or a CH₃, NH₃ or NH₄ group turns, a measured coupling is an average, and can be far smaller.", "The remaining notes are on the crystal's structure and ground state.", "The gap in r²SCAN+rVV10 is typically 20 to 30% too narrow, by our tests."], "caution": "Some of these results are doubtful; see the notes after them.", "values": {"sites": {"Zn": {"Vzz_1e21_V_per_m2": 2.49, "asymmetry": 0.93, "isotope": "67Zn", "quadrupole_coupling_size_MHz": 7.36, "highest_NQR_line_MHz": 1.97}, "C1": {"Vzz_1e21_V_per_m2": 1.59, "asymmetry": 0.49}, "C2": {"Vzz_1e21_V_per_m2": 2.97, "asymmetry": 0.87}, "C3": {"Vzz_1e21_V_per_m2": 2.92, "asymmetry": 0.85}, "C4": {"Vzz_1e21_V_per_m2": 3.95, "asymmetry": 0.58}, "C5": {"Vzz_1e21_V_per_m2": 0.57, "asymmetry": 0.77}, "C6": {"Vzz_1e21_V_per_m2": 1.87, "asymmetry": 0.42}, "C7": {"Vzz_1e21_V_per_m2": 3.3, "asymmetry": 0.8}, "C8": {"Vzz_1e21_V_per_m2": 0.72, "asymmetry": 0.67}, "C9": {"Vzz_1e21_V_per_m2": 3.24, "asymmetry": 0.94}, "C10": {"Vzz_1e21_V_per_m2": 1.72, "asymmetry": 0.39}, "C11": {"Vzz_1e21_V_per_m2": 4.19, "asymmetry": 0.4}, "C12": {"Vzz_1e21_V_per_m2": 1.65, "asymmetry": 0.44}, "C13": {"Vzz_1e21_V_per_m2": 3.18, "asymmetry": 0.83}, "C14": {"Vzz_1e21_V_per_m2": 3.19, "asymmetry": 0.96}, "O1": {"Vzz_1e21_V_per_m2": 10.7, "asymmetry": 0.47, "isotope": "17O", "quadrupole_coupling_size_MHz": 6.6, "highest_NQR_line_MHz": 1.9}, "O2": {"Vzz_1e21_V_per_m2": -13.7, "asymmetry": 0.19, "isotope": "17O", "quadrupole_coupling_size_MHz": 8.45, "highest_NQR_line_MHz": 2.52}, "O3": {"Vzz_1e21_V_per_m2": -13.1, "asymmetry": 0.42, "isotope": "17O", "quadrupole_coupling_size_MHz": 8.11, "highest_NQR_line_MHz": 2.35}, "O4": {"Vzz_1e21_V_per_m2": 9.72, "asymmetry": 0.98, "isotope": "17O", "quadrupole_coupling_size_MHz": 6.02, "highest_NQR_line_MHz": 1.6}, "N1": {"Vzz_1e21_V_per_m2": -5.37, "asymmetry": 0.32, "Vzz_axis": "at 59° to its shortest bond (to C)", "isotope": "14N", "quadrupole_coupling_size_MHz": 2.65, "highest_NQR_line_MHz": 2.2}, "N2": {"Vzz_1e21_V_per_m2": -11.1, "asymmetry": 0.72, "Vzz_axis": "at 74° to the line to its nearest atom, an H", "isotope": "14N", "quadrupole_coupling_size_MHz": 5.51, "highest_NQR_line_MHz": 5.12}, "N3": {"Vzz_1e21_V_per_m2": -11.3, "asymmetry": 0.66, "Vzz_axis": "at 78° to the line to its nearest atom, an H", "isotope": "14N", "quadrupole_coupling_size_MHz": 5.6, "highest_NQR_line_MHz": 5.12}, "N4": {"Vzz_1e21_V_per_m2": -4.81, "asymmetry": 0.43, "Vzz_axis": "at 58° to its shortest bond (to C)", "isotope": "14N", "quadrupole_coupling_size_MHz": 2.38, "highest_NQR_line_MHz": 2.04}, "H1": {"Vzz_1e21_V_per_m2": 2.79, "asymmetry": 0.09, "isotope": "2H", "quadrupole_coupling_size_MHz": 0.193, "highest_NQR_line_MHz": 0.149}, "H2": {"Vzz_1e21_V_per_m2": 2.93, "asymmetry": 0.09, "isotope": "2H", "quadrupole_coupling_size_MHz": 0.203, "highest_NQR_line_MHz": 0.157}, "H3": {"Vzz_1e21_V_per_m2": 2.73, "asymmetry": 0.03, "isotope": "2H", "quadrupole_coupling_size_MHz": 0.189, "highest_NQR_line_MHz": 0.143}, "H4": {"Vzz_1e21_V_per_m2": 2.82, "asymmetry": 0.09, "isotope": "2H", "quadrupole_coupling_size_MHz": 0.195, "highest_NQR_line_MHz": 0.151}, "H5": {"Vzz_1e21_V_per_m2": 2.83, "asymmetry": 0.05, "isotope": "2H", "quadrupole_coupling_size_MHz": 0.196, "highest_NQR_line_MHz": 0.149}, "H6": {"Vzz_1e21_V_per_m2": 2.84, "asymmetry": 0.06, "isotope": "2H", "quadrupole_coupling_size_MHz": 0.196, "highest_NQR_line_MHz": 0.15}, "H7": {"Vzz_1e21_V_per_m2": 2.71, "asymmetry": 0.07, "isotope": "2H", "quadrupole_coupling_size_MHz": 0.187, "highest_NQR_line_MHz": 0.143}, "H8": {"Vzz_1e21_V_per_m2": 2.78, "asymmetry": 0.05, "isotope": "2H", "quadrupole_coupling_size_MHz": 0.192, "highest_NQR_line_MHz": 0.146}, "H9": {"Vzz_1e21_V_per_m2": 2.75, "asymmetry": 0.02, "isotope": "2H", "quadrupole_coupling_size_MHz": 0.19, "highest_NQR_line_MHz": 0.143}, "H10": {"Vzz_1e21_V_per_m2": 2.96, "asymmetry": 0.08, "isotope": "2H", "quadrupole_coupling_size_MHz": 0.205, "highest_NQR_line_MHz": 0.158}, "H11": {"Vzz_1e21_V_per_m2": 2.77, "asymmetry": 0.26, "isotope": "2H", "quadrupole_coupling_size_MHz": 0.191, "highest_NQR_line_MHz": 0.156}, "H12": {"Vzz_1e21_V_per_m2": 2.72, "asymmetry": 0.07, "isotope": "2H", "quadrupole_coupling_size_MHz": 0.188, "highest_NQR_line_MHz": 0.144}, "H13": {"Vzz_1e21_V_per_m2": 2.91, "asymmetry": 0.08, "isotope": "2H", "quadrupole_coupling_size_MHz": 0.201, "highest_NQR_line_MHz": 0.155}, "H14": {"Vzz_1e21_V_per_m2": 2.85, "asymmetry": 0.24, "isotope": "2H", "quadrupole_coupling_size_MHz": 0.197, "highest_NQR_line_MHz": 0.159}}}, "structure": {"cell": {"a": 15.269, "b": 11.624, "c": 9.585, "beta": 118.58}, "sites": [["Zn", "4a", -0.0021, 0.1787, -0.0049], ["C", "4a", 0.0284, 0.289, 0.6031], ["C", "4a", 0.0409, 0.262, 0.7507], ["C", "4a", 0.1014, 0.0205, 0.4644], ["C", "4a", 0.1007, 0.3568, 0.1876], ["C", "4a", 0.1338, 0.4391, 0.3262], ["C", "4a", 0.1696, 0.1078, 0.5066], ["C", "4a", 0.2039, 0.0843, 0.1877], ["C", "4a", 0.2332, 0.4958, 0.3729], ["C", "4a", 0.2596, 0.0994, 0.6499], ["C", "4a", 0.2767, 0.0007, 0.2408], ["C", "4a", 0.3179, 0.4105, 0.424], ["C", "4a", 0.3521, 0.2323, 0.0033], ["C", "4a", 0.372, 0.2607, 0.155], ["C", "4a", 0.4316, 0.2089, 0.9729], ["O", "4a", 0.0332, 0.2825, 0.1749], ["O", "4a", 0.1345, 0.3613, 0.0941], ["O", "4a", 0.3032, 0.3054, 0.4345], ["O", "4a", 0.403, 0.4503, 0.4547], ["N", "4a", 0.1168, 0.0749, 0.0533], ["N", "4a", 0.3231, 0.191, 0.6966], ["N", "4a", 0.4174, 0.1803, 0.8262], ["N", "4a", 0.4647, 0.2636, 0.2788], ["H", "4a", 0.0305, 0.0255, 0.3561], ["H", "4a", 0.0928, 0.3084, 0.5882], ["H", "4a", 0.0755, 0.5042, 0.2947], ["H", "4a", 0.1141, 0.2616, 0.8543], ["H", "4a", 0.1369, 0.3926, 0.4275], ["H", "4a", 0.1537, 0.1827, 0.4312], ["H", "4a", 0.2155, 0.163, 0.255], ["H", "4a", 0.2314, 0.4534, 0.7756], ["H", "4a", 0.2517, 0.4448, 0.9716], ["H", "4a", 0.2761, 0.2306, 0.908], ["H", "4a", 0.3189, 0.2446, 0.6083], ["H", "4a", 0.3118, 0.2827, 0.1799], ["H", "4a", 0.3454, 0.0131, 0.3505], ["H", "4a", 0.4736, 0.1882, 0.7969]], "relaxed_in": "r²SCAN+rVV10", "starting_structure": "a measured one from the Crystallography Open Database"}, "ground_state": {"method": "r²SCAN+rVV10", "program": "dft", "energy_above_hull_meV_per_atom": 191, "magnetic_order": "none"}, "notes_on_the_results": {"notes": ["By Löwdin's projections, N1's p orbital along the axis of Vzz holds 1.58 electrons, and the two across it 1.23 each on average; N2's p orbital along the axis of Vzz holds 1.67 electrons, and the two across it 1.16 each on average; N3's p orbital along the axis of Vzz holds 1.67 electrons, and the two across it 1.16 each on average. These counts move charge from anions to cations, so they compare only between sites with like neighbours, and to about 0.03 electron. In our tests such counts followed large changes of a gradient, but not always those of about 10%.", "Where the asymmetry is near 1, Vzz's sign and axis say little.", "The remaining notes are on the crystal's structure and ground state.", "Its volume ends 5% smaller than in the measured structure from which it began."]}, "run_times": {"this_property": ["r²SCAN+rVV10 single point with electric field gradients (74 atoms, 60 k-points): 42 s on 16 vCPUs (AMD EPYC).", "r²SCAN+rVV10 single point (74 atoms, 60 k-points): 59 s on 16 vCPUs (AMD EPYC).", "Together these used 27 vCPU-minutes."]}}